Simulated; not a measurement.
{"formula": "Cu3TiO4", "space_group": "P2_1/c", "property": "electronic permittivity and Born charges", "method": {"name": "HSE06 perturbation theory, with the ions held, on the structure from r²SCAN+U (U = 1.4 eV on Ti), in its magnetic order and averaged over that order's domains", "program": "dft", "known_error": "In our tests of HSE06 on 15 magnetic insulators, beside four in which it gave no value or didn't finish, the electronic permittivity was typically 6% from the measured one, and no crystal's mean error was much over 10%, except in two compounds of Eu, whose values were 20 and 51% too high."}, "notes": ["The indices and the reflectance, at normal incidence, hold well below the gap and above the vibrations, and the polarisability is by Clausius and Mossotti's relation. A single permittivity is a mean over directions, and the single index and the reflectance follow from the mean electronic permittivity. The principal indices are listed lowest first, and the birefringence is their spread.", "Tensors have x along a and y in the plane of a and b, and a Born tensor is that of the atom at its site's listed position, with a row for each direction of the field. An element's sites are numbered in the structure's order.", "The structure's stability wasn't tested in HSE06.", "The remaining notes are on the crystal's structure and ground state.", "r²SCAN binds monovalent Cu in oxides too weakly against divalent Cu and the metal, by about 0.1 eV for each Cu atom in our test against measurement. So it makes Cu₂O unstable against CuO and Cu, though the real one is stable.", "r²SCAN+U can choose the wrong magnetic order, or give one to a crystal that really has none."], "caution": "Some of these results are doubtful; see the notes after them.", "values": {"electronic_permittivity": 5.98, "refractive_index": 2.45, "principal_refractive_indices": [2.325, 2.409, 2.597], "birefringence": 0.272, "reflectance_below_the_gap": 0.176, "electronic_polarisability_Å3_per_formula_unit": 13.6, "electronic_permittivity_tensor": [[6.0, 0, -0.39], [0, 5.4, 0], [-0.39, 0, 6.54]], "born_charges_e": [{"site": "Cu1", "mean": 2.03, "tensor": [[1.98, 0.02, -0.13], [0.12, 1.21, -0.08], [-0.23, -0.45, 2.9]]}, {"site": "Cu2", "mean": 0.83, "tensor": [[0.55, -0.02, -0.03], [-0.06, 1.35, -0.08], [-0.02, -0.05, 0.58]]}, {"site": "Ti", "mean": 5.64, "tensor": [[6.42, -0.27, -0.59], [0.06, 4.49, 0.9], [-0.23, 0.62, 6.02]]}, {"site": "O1", "mean": -2.27, "tensor": [[-1.7, 0.1, 0.3], [-0.06, -2.14, -0.78], [0.25, -0.43, -2.96]]}, {"site": "O2", "mean": -2.4, "tensor": [[-3.05, 0.07, 0.08], [-0.01, -2.06, 0.36], [0, 0.32, -2.08]]}]}, "structure": {"cell": {"a": 3.06, "b": 11.43, "c": 5.845, "beta": 116.87}, "sites": [["Cu", "2a", 0, 0, 0], ["Cu", "4e", 0.3042, 0.2493, 0.329], ["Ti", "2c", 0, 0, 0.5], ["O", "4e", 0.2447, 0.0931, 0.8057], ["O", "4e", 0.3552, 0.0891, 0.3425]], "relaxed_in": "r²SCAN+U (U = 1.4 eV on Ti)", "starting_structure": "a calculated one from the Materials Project"}, "ground_state": {"method": "r²SCAN+U", "program": "dft", "energy_above_hull_meV_per_atom": 65, "magnetic_order": "antiferromagnetic"}, "notes_on_the_results": {"notes": ["Where the gap without exact exchange is narrow or closed, as it is here, HSE06's electronic permittivity can be far off.", "The remaining notes are on the crystal's structure and ground state.", "Started from a learned potential's guess instead, DFT relaxes the crystal into another form, with space group Pnnm and 11.72 Å³ per atom, which is 29 meV per atom lower.", "Another structure of this formula, one from the Materials Project in space group Pnnm, lies 29 meV per atom below the crystal.", "The crystal has moments on Cu, which has no U, and in our tests on such compounds the gap in r²SCAN+U was typically a third of HSE06's."]}, "run_times": {"this_property": ["HSE06 single point (32 atoms, 24 k-points, spin-polarised): 2.1 min on 16 vCPUs (AMD EPYC).", "HSE06 DFPT permittivity and Born charges with their ground state (32 atoms, 24 k-points, further k-points of its own for the field's response, spin-polarised): 20 min on 32 vCPUs (AMD EPYC).", "Together these used 11 vCPU-hours."]}}